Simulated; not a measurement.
{"subject": "A step of wet etching: the Si–N bond of Si(OH)₂F–NHSiH₃, attacked in water by water, helped by H₃PO₄, with 3 further water molecules", "context": "The cluster is a free molecule that stands for one site of silicon nitride, with no lattice to hold it. The etchant is met in hot phosphoric acid. Clusters and etchants are crossed systematically, so this needn't be a workable etch, and one step's rate isn't a film's etch rate.", "cluster_smiles": "O[Si:1](O)(F)[NH:2][SiH3]", "etchant_smiles": "[OH2:3].OP(O)(O)=O", "numbered_atoms": "1 is the centre, 2 leaves it, and 3 or an atom like it attacks. Protons on N, O, S and halogens are free to move, so the names are of the starting forms.", "total_charge": 0, "method": {"search": "A learned potential (OrbMol-v2), with a correction for the solvent that we fitted to DFT, searched at random for the complexes, intermediates and saddles, with protons passing directly or by way of the other molecules. It kept only paths on which the named etchant breaks the named bond, though a water may bind the centre too, and which leave the cluster's other bonds whole. So an attack by another of the molecules, on another bond or on a capping group may be faster. Most of that search ran on a quicker network that we taught to copy the potential, which then refined the lowest. All structures are closed shells, so no path by way of radicals, or of the solid's own electrons and holes, was searched.", "structures_and_vibrations": "B3LYP-D4 in PySCF, in a C-PCM continuum of water with SMD's radii (but at least 2 Å for metals), then converged the lowest candidates, followed each saddle downhill to both its ends by relaxations in short steps, and gave the vibrations, by differences of its forces. Its basis is def2-SVP on H to F, and def2-TZVP on heavier atoms without the main groups' f functions, with diffuse functions on N, chalcogens and halogens. Every structure, vibration and energy here is from DFT or beyond. ", "energies": "Final energies are single points by PySCF, in the def2-TZVPD basis with density fitting, in SMD's continuum of water at 25 °C, with SMD18's radii for Br and I and at least 2 Å for each metal. Elements past Kr have def2's scalar-relativistic core potentials, and there is no other relativity, no spin–orbit coupling and no counterpoise correction. The second continuum is C-PCM, with 1.2 times the van der Waals radii (1.32 Å for H, and at least 2.4 Å for metals) and no surface tensions. The values in a vacuum are on the same structures. There most ions with two or more negative charges don't bind their last electrons, which only the basis holds in. CCSD(T) is a composite estimate of its basis limit in a vacuum, with ωB97M-V's solvation energy added: Hartree–Fock in quadruple zeta, MP2's correlation extrapolated from triple and quadruple zeta (both by PySCF), and Psi4's DLPNO-CCSD(T) less its local MP2 in triple zeta, with its normal cut-offs, but for a tight one on pairs and looser ones on triples. The bases are jun-cc-pV(n+d)Z for H, B to F and Al to Cl, cc-pwCVnZ for the d block, and aug-cc-pwCVnZ less its highest diffuse shell for the heavier p block, with core potentials from Cu on. The d block's outer cores and the heavier p block's d shells are correlated, and other cores are frozen. On 14 small reactions of ours, the local approximation was 0.014 eV (0.6% of their mean size) from canonical CCSD(T) on average, and at most 0.04 eV (3%), and bound every complex a little too weakly.", "charges_and_bond_orders": "Charges, Wiberg's bond orders (both in intrinsic atomic orbitals) and frontier levels are ωB97M-V's in SMD. Atoms are numbered by their lines in that point's own structure, and angles are in degrees.", "free_energies": "A free energy adds to each method's energy the zero-point and thermal terms of a rigid rotor and harmonic oscillator, with Grimme's free-rotor entropy for soft modes, at 1 mol/L. Each state is the lowest arrangement that was found for it, with no symmetry number or entropy of conformers, so values are for one bond. Changes of conformer and of hydrogen bonds, the moves of protons away from an intermediate's centre or within the reactants' and products' complexes, and a metal's uptake of water are all taken to be fast.", "barriers_and_rates": "The barrier is the largest rise in free energy along the path, from the separate reactants, their complex, or any intermediate that is reached before that rise's top. B3LYP-D4, with estimated thermal terms, judges which minima off the path are so reached. But where such a minimum seemed deep enough to raise the barrier, and its way in lay within about 30 kJ/mol of that top, ωB97M-V at 25 °C settles it for all methods. Every method's barrier is along the path that is lowest by ωB97M-V, which needn't be its own lowest. Rates are Eyring's, with no tunnelling or recrossing. The continuum is that of pure water at 25 °C at every temperature, which is a rough stand-in for a hot or concentrated bath, and its own entropy is counted in the energy. Bringing molecules together costs a gas's entropy here, so a barrier from the separate reactants probably grows too fast with temperature, by roughly 15 kJ/mol in 100 K, and these rates give no reliable activation energy. One sort of minimum off the path doesn't count towards the barrier: one with another of the molecules on its centre, if breaking the named bond from there was found to be clearly easier than returning to the path."}, "known_errors": "These calculations missed their check against measurements, in every method. On 31 measured rates of molecules in water, ωB97M-V's barriers are 13 kJ/mol (17%) off on average, which is over a hundredfold in rate. It orders 49 of 53 clearly different pairs of molecules' rates rightly, but its differences are about as far off as the measured ones are large. Against 19 etch rates of Si, Ge and their compounds, each taken as one site's barrier, it's 27 kJ/mol (30%) off, and orders only 16 of 21 clear pairs rightly, so it doesn't predict selectivities. Its 22 activation energies are 30 kJ/mol (51%) too low on average. No molecule tested an oxidation, fluoride's attack on Si, or any bond of Si or Ge but Si–O, and nothing tested HfO₂, ZrO₂, a low-k film or any III–V compound but AlN. For Si–N bonds, ωB97M-V's barriers are 38 kJ/mol (40%) too low on average against six etch rates of silicon nitride, and they wrongly make it faster than silica in dilute HF. Water's own path also runs in such a bath, so a barrier above water's doesn't mean that this etchant slows the step. In our own tests, three new searches in place of the one, with an earlier and less thorough way of following them up, moved 102 barriers by 4 kJ/mol (6%) on average, 13 of them by over 10, and by at most 26. Converging and vibrating the structures again in a triple-zeta basis on every atom moved 21 smaller cases' barriers by 1.2 kJ/mol (1.4%) on average, and by at most 4. The forces leave out the grid's response. Adding it, on a finer grid, moved 34 structures' free energies by 0.3 kJ/mol on average (0.4% of a typical barrier), and by at most 3.", "separate_reactants": {"about": "The zero of every level is the cluster alone at 1 mol/L, and the etchant together with its waters at 1 mol/L, each in the continuum.", "cluster": {"centre": "Si2", "centre's_charge": 1.97, "centre's_neighbours": [{"atoms": "Si2–N5", "group": "NH(Si), which leaves", "length_ang": 1.689, "bond_order": 0.81, "charge": -1.22, "hydrogen_bonds_accepted": 0}, {"atoms": "Si2–O1", "group": "OH", "length_ang": 1.632, "bond_order": 0.77, "charge": -0.91, "hydrogen_bonds_accepted": 0, "angle_from_the_leaving_atom": 114}, {"atoms": "Si2–O3", "group": "OH", "length_ang": 1.63, "bond_order": 0.76, "charge": -0.91, "hydrogen_bonds_accepted": 0, "angle_from_the_leaving_atom": 106}, {"atoms": "Si2–F4", "group": "F", "length_ang": 1.616, "bond_order": 0.61, "charge": -0.59, "hydrogen_bonds_accepted": 0, "angle_from_the_leaving_atom": 113}], "highest_filled_eV": -10.157, "lowest_empty_eV": 0.668}, "etchant_with_its_waters": {"molecules": "H₃PO₄ + 4 H₂O", "highest_filled_eV": -11.133}}, "mechanism": "associative: the centre takes a new group, and the bond breaks afterwards", "lowest_path_found": [{"point": "the reactants' complex", "molecules": "Si₂H₆NO₂F + H₃PO₄ + 4 H₂O", "free_energy_at_25_C_kJ_per_mol": {"ωB97M-V": 14.4, "PBE0-D3(BJ)": 6.3, "r²SCAN-D4": 6.2, "LC-ωPBE-D3(BJ)": 12.6, "ωB97M-V in C-PCM": 14.3}, "energy_without_thermal_terms_by_ωB97M-V_kJ_per_mol": -49.3, "centre": "Si2", "centre's_charge": 1.94, "centre's_neighbours": [{"atoms": "Si2–N5", "group": "NH(Si), which leaves", "length_ang": 1.69, "bond_order": 0.82, "charge": -1.21, "hydrogen_bonds_accepted": 0}, {"atoms": "Si2–O1", "group": "OH", "length_ang": 1.632, "bond_order": 0.77, "charge": -0.91, "hydrogen_bonds_accepted": 1, "angle_from_the_leaving_atom": 114}, {"atoms": "Si2–O3", "group": "OH", "length_ang": 1.637, "bond_order": 0.73, "charge": -0.89, "hydrogen_bonds_accepted": 1, "angle_from_the_leaving_atom": 107}, {"atoms": "Si2–F4", "group": "F", "length_ang": 1.614, "bond_order": 0.62, "charge": -0.58, "hydrogen_bonds_accepted": 0, "angle_from_the_leaving_atom": 113}]}, {"point": "saddle 1", "what": "Between the two ends of its descents, Si2–O15 forms.", "unstable_mode_per_cm": "122i", "that_mode_mostly_changes": ["Si2–O15"], "free_energy_at_25_C_kJ_per_mol": {"ωB97M-V": 36.8, "PBE0-D3(BJ)": 37.7, "r²SCAN-D4": 32.0, "LC-ωPBE-D3(BJ)": 38.9, "ωB97M-V in C-PCM": 34.9}, "energy_without_thermal_terms_by_ωB97M-V_kJ_per_mol": -24.9, "centre": "Si2", "centre's_charge": 1.91, "centre's_neighbours": [{"atoms": "Si2–N5", "group": "NH(Si), which leaves", "length_ang": 1.702, "bond_order": 0.8, "charge": -1.2, "hydrogen_bonds_accepted": 0}, {"atoms": "Si2–O1", "group": "OH", "length_ang": 1.632, "bond_order": 0.76, "charge": -0.89, "hydrogen_bonds_accepted": 1, "angle_from_the_leaving_atom": 121}, {"atoms": "Si2–O3", "group": "OH", "length_ang": 1.669, "bond_order": 0.68, "charge": -0.86, "hydrogen_bonds_accepted": 1, "angle_from_the_leaving_atom": 120}, {"atoms": "Si2–F4", "group": "F", "length_ang": 1.649, "bond_order": 0.56, "charge": -0.61, "hydrogen_bonds_accepted": 0, "angle_from_the_leaving_atom": 98}, {"atoms": "Si2–O15", "group": "OH₂", "length_ang": 2.383, "bond_order": 0.18, "charge": -0.75, "hydrogen_bonds_accepted": 0, "angle_from_the_leaving_atom": 81}]}, {"point": "intermediate 1", "what": "an adduct", "molecules": "Si₂H₈NO₃F + H₃PO₄ + 3 H₂O", "free_energy_at_25_C_kJ_per_mol": {"ωB97M-V": 36.7, "PBE0-D3(BJ)": 36.1, "r²SCAN-D4": 29.5, "LC-ωPBE-D3(BJ)": 36.9, "ωB97M-V in C-PCM": 36.7}, "energy_without_thermal_terms_by_ωB97M-V_kJ_per_mol": -37.8, "centre": "Si2", "centre's_charge": 1.87, "centre's_neighbours": [{"atoms": "Si2–N5", "group": "NH(Si), which leaves", "length_ang": 1.717, "bond_order": 0.78, "charge": -1.19, "hydrogen_bonds_accepted": 0}, {"atoms": "Si2–O1", "group": "OH", "length_ang": 1.667, "bond_order": 0.7, "charge": -0.89, "hydrogen_bonds_accepted": 1, "angle_from_the_leaving_atom": 122}, {"atoms": "Si2–O3", "group": "OH", "length_ang": 1.693, "bond_order": 0.65, "charge": -0.86, "hydrogen_bonds_accepted": 1, "angle_from_the_leaving_atom": 123}, {"atoms": "Si2–F4", "group": "F", "length_ang": 1.698, "bond_order": 0.5, "charge": -0.63, "hydrogen_bonds_accepted": 0, "angle_from_the_leaving_atom": 92}, {"atoms": "Si2–O15", "group": "OH₂", "length_ang": 1.928, "bond_order": 0.39, "charge": -0.71, "hydrogen_bonds_accepted": 0, "angle_from_the_leaving_atom": 88}]}, {"point": "saddle 2", "what": "Between the two ends of its descents, H24 moves from O8 to N5.", "unstable_mode_per_cm": "872i", "that_mode_mostly_changes": ["N5–H24", "O8–H24"], "free_energy_at_25_C_kJ_per_mol": {"ωB97M-V": 44.4, "PBE0-D3(BJ)": 35.0, "r²SCAN-D4": 28.5, "LC-ωPBE-D3(BJ)": 37.5, "ωB97M-V in C-PCM": 42.7}, "energy_without_thermal_terms_by_ωB97M-V_kJ_per_mol": -25.6, "centre": "Si2", "centre's_charge": 1.9, "centre's_neighbours": [{"atoms": "Si2–N5", "group": "NH(Si), which leaves", "length_ang": 1.795, "bond_order": 0.62, "charge": -1.09, "hydrogen_bonds_accepted": 1}, {"atoms": "Si2–O1", "group": "OH", "length_ang": 1.67, "bond_order": 0.71, "charge": -0.87, "hydrogen_bonds_accepted": 1, "angle_from_the_leaving_atom": 117}, {"atoms": "Si2–O3", "group": "OH", "length_ang": 1.658, "bond_order": 0.74, "charge": -0.91, "hydrogen_bonds_accepted": 0, "angle_from_the_leaving_atom": 121}, {"atoms": "Si2–F4", "group": "F", "length_ang": 1.701, "bond_order": 0.52, "charge": -0.64, "hydrogen_bonds_accepted": 0, "angle_from_the_leaving_atom": 92}, {"atoms": "Si2–O14", "group": "OH₂", "length_ang": 1.855, "bond_order": 0.42, "charge": -0.72, "hydrogen_bonds_accepted": 0, "angle_from_the_leaving_atom": 87}], "other_changing_bonds": [{"atoms": "N5–H24", "length_ang": 1.349, "bond_order": 0.37}, {"atoms": "O8–H24", "length_ang": 1.172, "bond_order": 0.46}]}, {"point": "intermediate 2", "what": "an adduct", "molecules": "Si₂H₉NO₃F⁺ + H₂PO₄⁻ + 3 H₂O", "free_energy_at_25_C_kJ_per_mol": {"ωB97M-V": 38.3, "PBE0-D3(BJ)": 32.1, "r²SCAN-D4": 28.1, "LC-ωPBE-D3(BJ)": 32.3, "ωB97M-V in C-PCM": 40.2}, "energy_without_thermal_terms_by_ωB97M-V_kJ_per_mol": -41.0, "centre": "Si2", "centre's_charge": 1.91, "centre's_neighbours": [{"atoms": "Si2–N5", "group": "NH₂(Si), which leaves", "length_ang": 1.851, "bond_order": 0.54, "charge": -0.98, "hydrogen_bonds_accepted": 0}, {"atoms": "Si2–O1", "group": "OH", "length_ang": 1.661, "bond_order": 0.72, "charge": -0.87, "hydrogen_bonds_accepted": 1, "angle_from_the_leaving_atom": 116}, {"atoms": "Si2–O3", "group": "OH", "length_ang": 1.651, "bond_order": 0.76, "charge": -0.9, "hydrogen_bonds_accepted": 0, "angle_from_the_leaving_atom": 120}, {"atoms": "Si2–F4", "group": "F", "length_ang": 1.695, "bond_order": 0.52, "charge": -0.64, "hydrogen_bonds_accepted": 0, "angle_from_the_leaving_atom": 89}, {"atoms": "Si2–O14", "group": "OH₂", "length_ang": 1.819, "bond_order": 0.45, "charge": -0.73, "hydrogen_bonds_accepted": 0, "angle_from_the_leaving_atom": 86}]}, {"point": "saddle 3", "what": "Between the two ends of its descents, H29 moves from O14 to O12.", "unstable_mode_per_cm": "539i", "that_mode_mostly_changes": ["O14–H29", "O12–H29"], "free_energy_at_25_C_kJ_per_mol": {"ωB97M-V": 34.8, "PBE0-D3(BJ)": 28.7, "r²SCAN-D4": 23.2, "LC-ωPBE-D3(BJ)": 28.8, "ωB97M-V in C-PCM": 33.5}, "energy_without_thermal_terms_by_ωB97M-V_kJ_per_mol": -35.7, "note": "By ωB97M-V, with the thermal terms, it lies under a neighbouring minimum, and so is no barrier from that side.", "centre": "Si2", "centre's_charge": 1.9, "centre's_neighbours": [{"atoms": "Si2–N5", "group": "NH₂(Si), which leaves", "length_ang": 1.867, "bond_order": 0.52, "charge": -0.97, "hydrogen_bonds_accepted": 0}, {"atoms": "Si2–O1", "group": "OH", "length_ang": 1.67, "bond_order": 0.71, "charge": -0.87, "hydrogen_bonds_accepted": 1, "angle_from_the_leaving_atom": 117}, {"atoms": "Si2–O3", "group": "OH", "length_ang": 1.66, "bond_order": 0.74, "charge": -0.91, "hydrogen_bonds_accepted": 0, "angle_from_the_leaving_atom": 120}, {"atoms": "Si2–F4", "group": "F", "length_ang": 1.714, "bond_order": 0.51, "charge": -0.65, "hydrogen_bonds_accepted": 0, "angle_from_the_leaving_atom": 87}, {"atoms": "Si2–O14", "group": "OH", "length_ang": 1.758, "bond_order": 0.52, "charge": -0.82, "hydrogen_bonds_accepted": 1, "angle_from_the_leaving_atom": 86}], "other_changing_bonds": [{"atoms": "O12–H29", "length_ang": 1.156, "bond_order": 0.47}, {"atoms": "O14–H29", "length_ang": 1.263, "bond_order": 0.36}]}, {"point": "intermediate 3", "what": "an adduct", "molecules": "Si₂H₈NO₃F + H₃PO₄ + 3 H₂O", "free_energy_at_25_C_kJ_per_mol": {"ωB97M-V": 9.3, "PBE0-D3(BJ)": 7.1, "r²SCAN-D4": 4.8, "LC-ωPBE-D3(BJ)": 3.8, "ωB97M-V in C-PCM": 15.3}, "energy_without_thermal_terms_by_ωB97M-V_kJ_per_mol": -69.7, "centre": "Si2", "centre's_charge": 1.91, "centre's_neighbours": [{"atoms": "Si2–N5", "group": "NH₂(Si), which leaves", "length_ang": 1.946, "bond_order": 0.43, "charge": -0.94, "hydrogen_bonds_accepted": 0}, {"atoms": "Si2–O1", "group": "OH", "length_ang": 1.662, "bond_order": 0.72, "charge": -0.9, "hydrogen_bonds_accepted": 0, "angle_from_the_leaving_atom": 86}, {"atoms": "Si2–O3", "group": "OH", "length_ang": 1.68, "bond_order": 0.68, "charge": -0.86, "hydrogen_bonds_accepted": 1, "angle_from_the_leaving_atom": 87}, {"atoms": "Si2–F4", "group": "F", "length_ang": 1.7, "bond_order": 0.53, "charge": -0.64, "hydrogen_bonds_accepted": 0, "angle_from_the_leaving_atom": 179}, {"atoms": "Si2–O15", "group": "OH", "length_ang": 1.684, "bond_order": 0.66, "charge": -0.86, "hydrogen_bonds_accepted": 2, "angle_from_the_leaving_atom": 88}]}, {"point": "saddle 4", "what": "Between the two ends of its descents, Si2–N5 breaks.", "unstable_mode_per_cm": "77i", "that_mode_mostly_changes": ["Si2–N5"], "free_energy_at_25_C_kJ_per_mol": {"ωB97M-V": 16.9, "PBE0-D3(BJ)": 20.3, "r²SCAN-D4": 11.6, "LC-ωPBE-D3(BJ)": 20.5, "ωB97M-V in C-PCM": 22.2}, "energy_without_thermal_terms_by_ωB97M-V_kJ_per_mol": -46.5, "centre": "Si2", "centre's_charge": 1.98, "centre's_neighbours": [{"atoms": "Si2–N5", "group": "NH₂(Si), which leaves", "length_ang": 2.923, "bond_order": 0.07, "charge": -1.02, "hydrogen_bonds_accepted": 0}, {"atoms": "Si2–O1", "group": "OH", "length_ang": 1.627, "bond_order": 0.77, "charge": -0.9, "hydrogen_bonds_accepted": 0, "angle_from_the_leaving_atom": 75}, {"atoms": "Si2–O3", "group": "OH", "length_ang": 1.628, "bond_order": 0.75, "charge": -0.88, "hydrogen_bonds_accepted": 1, "angle_from_the_leaving_atom": 80}, {"atoms": "Si2–F4", "group": "F", "length_ang": 1.622, "bond_order": 0.6, "charge": -0.6, "hydrogen_bonds_accepted": 0, "angle_from_the_leaving_atom": 180}, {"atoms": "Si2–O15", "group": "OH", "length_ang": 1.624, "bond_order": 0.76, "charge": -0.9, "hydrogen_bonds_accepted": 1, "angle_from_the_leaving_atom": 78}]}, {"point": "the products' complex", "molecules": "SiH₃O₃F + H₂PO₄⁻ + SiH₆N⁺ + 3 H₂O", "free_energy_at_25_C_kJ_per_mol": {"ωB97M-V": -22.0, "PBE0-D3(BJ)": -26.6, "r²SCAN-D4": -31.4, "LC-ωPBE-D3(BJ)": -21.1, "ωB97M-V in C-PCM": -18.8}, "energy_without_thermal_terms_by_ωB97M-V_kJ_per_mol": -101.8, "centre": "Si2", "centre's_charge": 1.99, "centre's_neighbours": [{"atoms": "Si2–N5", "group": "NH₃(Si), which leaves", "length_ang": 3.813, "bond_order": 0, "charge": -0.78, "hydrogen_bonds_accepted": 0}, {"atoms": "Si2–O1", "group": "OH", "length_ang": 1.624, "bond_order": 0.77, "charge": -0.93, "hydrogen_bonds_accepted": 1}, {"atoms": "Si2–O3", "group": "OH", "length_ang": 1.629, "bond_order": 0.76, "charge": -0.92, "hydrogen_bonds_accepted": 1}, {"atoms": "Si2–F4", "group": "F", "length_ang": 1.606, "bond_order": 0.62, "charge": -0.59, "hydrogen_bonds_accepted": 0}, {"atoms": "Si2–O13", "group": "OH", "length_ang": 1.622, "bond_order": 0.78, "charge": -0.93, "hydrogen_bonds_accepted": 0}]}], "barrier": {"at_25_C_kJ_per_mol": {"ωB97M-V": 44.4, "PBE0-D3(BJ)": 37.7, "r²SCAN-D4": 32.0, "LC-ωPBE-D3(BJ)": 38.9, "ωB97M-V in C-PCM": 42.7}, "range_over_the_methods_kJ_per_mol": 12.4, "that_range_as_percent_of_ωB97M-V's_barrier": 28, "by_ωB97M-V_it_runs": "from the separate reactants to saddle 2", "its_parts_by_ωB97M-V_kJ_per_mol": {"energy_in_a_vacuum": -98.8, "the_continuum": 73.2, "zero_point_energy": 8.0, "thermal_enthalpy": -5.9, "minus_T_times_entropy": 68.0}, "the_same_rise_by_the_structures'_B3LYP-D4_kJ_per_mol": 41.7}, "rates": [{"celsius": 25, "barrier_by_ωB97M-V_kJ_per_mol": 44.4, "log10_of_the_rate_per_second_with_1_mol_per_L_of_etchant": {"ωB97M-V": 5.0, "PBE0-D3(BJ)": 6.2, "r²SCAN-D4": 7.2, "LC-ωPBE-D3(BJ)": 6.0, "ωB97M-V in C-PCM": 5.3}, "log10_of_the_dilute_rate_constant_from_the_separate_reactants_by_ωB97M-V_L_per_mol_s": 5.0}, {"celsius": 80, "barrier_by_ωB97M-V_kJ_per_mol": 56.9, "log10_of_the_rate_per_second_with_1_mol_per_L_of_etchant": {"ωB97M-V": 4.4, "PBE0-D3(BJ)": 5.7, "r²SCAN-D4": 6.5, "LC-ωPBE-D3(BJ)": 5.5, "ωB97M-V in C-PCM": 4.7}}, {"celsius": 160, "barrier_by_ωB97M-V_kJ_per_mol": 75.2, "log10_of_the_rate_per_second_with_1_mol_per_L_of_etchant": {"ωB97M-V": 3.9, "PBE0-D3(BJ)": 5.0, "r²SCAN-D4": 5.8, "LC-ωPBE-D3(BJ)": 4.7, "ωB97M-V in C-PCM": 4.1}}], "another_path": {"mechanism": "associative: the centre takes a new group, and the bond breaks afterwards", "points": ["the reactants' complex", {"point": "saddle 5", "what": "Between the two ends of its descents, Si2–O14 forms.", "unstable_mode_per_cm": "143i", "that_mode_mostly_changes": ["Si2–O14"], "free_energy_at_25_C_kJ_per_mol": {"ωB97M-V": 50.4, "PBE0-D3(BJ)": 48.8, "r²SCAN-D4": 44.5, "LC-ωPBE-D3(BJ)": 49.4, "ωB97M-V in C-PCM": 57.6}, "energy_without_thermal_terms_by_ωB97M-V_kJ_per_mol": -23.9, "centre": "Si2", "centre's_charge": 1.93, "centre's_neighbours": [{"atoms": "Si2–N5", "group": "NH₂(Si), which leaves", "length_ang": 1.813, "bond_order": 0.58, "charge": -0.98, "hydrogen_bonds_accepted": 0}, {"atoms": "Si2–O1", "group": "OH", "length_ang": 1.611, "bond_order": 0.82, "charge": -0.9, "hydrogen_bonds_accepted": 1, "angle_from_the_leaving_atom": 115}, {"atoms": "Si2–O3", "group": "OH", "length_ang": 1.628, "bond_order": 0.79, "charge": -0.89, "hydrogen_bonds_accepted": 0, "angle_from_the_leaving_atom": 115}, {"atoms": "Si2–F4", "group": "F", "length_ang": 1.634, "bond_order": 0.57, "charge": -0.61, "hydrogen_bonds_accepted": 0, "angle_from_the_leaving_atom": 95}, {"atoms": "Si2–O14", "group": "OH₂", "length_ang": 2.31, "bond_order": 0.21, "charge": -0.75, "hydrogen_bonds_accepted": 0, "angle_from_the_leaving_atom": 83}]}, "intermediate 2", "saddle 3", "intermediate 3", "saddle 4", "the products' complex"], "barrier_at_25_C_kJ_per_mol": {"ωB97M-V": 50.4, "PBE0-D3(BJ)": 48.8, "r²SCAN-D4": 44.5, "LC-ωPBE-D3(BJ)": 49.4, "ωB97M-V in C-PCM": 57.6}}, "other_minima": [{"point": "intermediate 4", "what": "an adduct", "molecules": "Si₂H₉PNO₆F + 4 H₂O", "free_energy_at_25_C_kJ_per_mol": {"ωB97M-V": 25.8, "PBE0-D3(BJ)": 23.3, "r²SCAN-D4": 20.6, "LC-ωPBE-D3(BJ)": 21.7, "ωB97M-V in C-PCM": 23.1}, "energy_without_thermal_terms_by_ωB97M-V_kJ_per_mol": -34.7, "centre": "Si2", "centre's_charge": 1.87, "centre's_neighbours": [{"atoms": "Si2–N5", "group": "NH(Si), which leaves", "length_ang": 1.718, "bond_order": 0.78, "charge": -1.19, "hydrogen_bonds_accepted": 0}, {"atoms": "Si2–O1", "group": "OH", "length_ang": 1.684, "bond_order": 0.66, "charge": -0.87, "hydrogen_bonds_accepted": 1, "angle_from_the_leaving_atom": 121}, {"atoms": "Si2–O3", "group": "OH", "length_ang": 1.686, "bond_order": 0.67, "charge": -0.88, "hydrogen_bonds_accepted": 1, "angle_from_the_leaving_atom": 122}, {"atoms": "Si2–F4", "group": "F", "length_ang": 1.708, "bond_order": 0.5, "charge": -0.65, "hydrogen_bonds_accepted": 0, "angle_from_the_leaving_atom": 93}, {"atoms": "Si2–O12", "group": "O(P)", "length_ang": 1.887, "bond_order": 0.4, "charge": -0.97, "hydrogen_bonds_accepted": 0, "angle_from_the_leaving_atom": 87}], "imaginary_modes_counted_as_real_per_cm": ["10i"]}, {"point": "intermediate 5", "what": "an adduct", "molecules": "Si₂H₉PNO₆F + 4 H₂O", "free_energy_at_25_C_kJ_per_mol": {"ωB97M-V": 2.5, "PBE0-D3(BJ)": -0.3, "r²SCAN-D4": -2.1, "LC-ωPBE-D3(BJ)": -4.0, "ωB97M-V in C-PCM": 3.1}, "energy_without_thermal_terms_by_ωB97M-V_kJ_per_mol": -70.0, "centre": "Si2", "centre's_charge": 1.91, "centre's_neighbours": [{"atoms": "Si2–N5", "group": "NH₂(Si), which leaves", "length_ang": 1.97, "bond_order": 0.42, "charge": -0.94, "hydrogen_bonds_accepted": 0}, {"atoms": "Si2–O1", "group": "OH", "length_ang": 1.67, "bond_order": 0.7, "charge": -0.88, "hydrogen_bonds_accepted": 1, "angle_from_the_leaving_atom": 86}, {"atoms": "Si2–O3", "group": "OH", "length_ang": 1.659, "bond_order": 0.73, "charge": -0.9, "hydrogen_bonds_accepted": 0, "angle_from_the_leaving_atom": 85}, {"atoms": "Si2–F4", "group": "F", "length_ang": 1.69, "bond_order": 0.53, "charge": -0.64, "hydrogen_bonds_accepted": 0, "angle_from_the_leaving_atom": 178}, {"atoms": "Si2–O10", "group": "O(P)", "length_ang": 1.683, "bond_order": 0.62, "charge": -0.97, "hydrogen_bonds_accepted": 0, "angle_from_the_leaving_atom": 91}]}, {"point": "intermediate 6", "what": "an adduct", "molecules": "Si₂H₁₁PNO₇F + 3 H₂O", "free_energy_at_25_C_kJ_per_mol": {"ωB97M-V": 14.2, "PBE0-D3(BJ)": 16.8, "r²SCAN-D4": 11.2, "LC-ωPBE-D3(BJ)": 7.3, "ωB97M-V in C-PCM": 13.1}, "energy_without_thermal_terms_by_ωB97M-V_kJ_per_mol": -68.5, "centre": "Si2", "centre's_charge": 1.85, "centre's_neighbours": [{"atoms": "Si2–N5", "group": "NH₂(Si), which leaves", "length_ang": 1.97, "bond_order": 0.43, "charge": -0.93, "hydrogen_bonds_accepted": 0}, {"atoms": "Si2–O1", "group": "OH", "length_ang": 1.724, "bond_order": 0.6, "charge": -0.89, "hydrogen_bonds_accepted": 1, "angle_from_the_leaving_atom": 90}, {"atoms": "Si2–O3", "group": "OH", "length_ang": 1.745, "bond_order": 0.59, "charge": -0.87, "hydrogen_bonds_accepted": 1, "angle_from_the_leaving_atom": 175}, {"atoms": "Si2–F4", "group": "F", "length_ang": 1.69, "bond_order": 0.52, "charge": -0.64, "hydrogen_bonds_accepted": 0, "angle_from_the_leaving_atom": 87}, {"atoms": "Si2–O12", "group": "O(P)", "length_ang": 1.77, "bond_order": 0.5, "charge": -0.98, "hydrogen_bonds_accepted": 0, "angle_from_the_leaving_atom": 86}, {"atoms": "Si2–O14", "group": "OH₂", "length_ang": 1.905, "bond_order": 0.41, "charge": -0.71, "hydrogen_bonds_accepted": 0, "angle_from_the_leaving_atom": 84}]}], "ways_into_side_wells": [{"from": "the reactants' complex", "to": "intermediate 4", "point": "saddle 6", "what": "Between the two ends of its descents, Si2–O12 forms.", "unstable_mode_per_cm": "135i", "that_mode_mostly_changes": ["Si2–O12"], "free_energy_at_25_C_kJ_per_mol": {"ωB97M-V": 35.8, "PBE0-D3(BJ)": 37.1, "r²SCAN-D4": 34.7, "LC-ωPBE-D3(BJ)": 37.1, "ωB97M-V in C-PCM": 36.5}, "energy_without_thermal_terms_by_ωB97M-V_kJ_per_mol": -24.5, "centre": "Si2", "centre's_charge": 1.91, "centre's_neighbours": [{"atoms": "Si2–N5", "group": "NH(Si), which leaves", "length_ang": 1.699, "bond_order": 0.81, "charge": -1.19, "hydrogen_bonds_accepted": 0}, {"atoms": "Si2–O1", "group": "OH", "length_ang": 1.652, "bond_order": 0.71, "charge": -0.88, "hydrogen_bonds_accepted": 1, "angle_from_the_leaving_atom": 118}, {"atoms": "Si2–O3", "group": "OH", "length_ang": 1.661, "bond_order": 0.71, "charge": -0.88, "hydrogen_bonds_accepted": 1, "angle_from_the_leaving_atom": 121}, {"atoms": "Si2–F4", "group": "F", "length_ang": 1.653, "bond_order": 0.57, "charge": -0.62, "hydrogen_bonds_accepted": 0, "angle_from_the_leaving_atom": 99}, {"atoms": "Si2–O12", "group": "O(P)", "length_ang": 2.342, "bond_order": 0.18, "charge": -1.0, "hydrogen_bonds_accepted": 0, "angle_from_the_leaving_atom": 79}], "other_imaginary_modes_counted_as_real_per_cm": ["12i"]}, {"from": "intermediate 4", "to": "intermediate 5", "point": "saddle 7", "what": "Between the two ends of its descents, H31 moves from O15 to N5.", "unstable_mode_per_cm": "944i", "that_mode_mostly_changes": ["N5–H31", "O15–H31"], "free_energy_at_25_C_kJ_per_mol": {"ωB97M-V": 46.2, "PBE0-D3(BJ)": 37.8, "r²SCAN-D4": 32.5, "LC-ωPBE-D3(BJ)": 37.3, "ωB97M-V in C-PCM": 52.5}, "energy_without_thermal_terms_by_ωB97M-V_kJ_per_mol": -21.1, "centre": "Si2", "centre's_charge": 1.89, "centre's_neighbours": [{"atoms": "Si2–N5", "group": "NH(Si), which leaves", "length_ang": 1.803, "bond_order": 0.62, "charge": -1.08, "hydrogen_bonds_accepted": 1}, {"atoms": "Si2–O1", "group": "OH", "length_ang": 1.674, "bond_order": 0.71, "charge": -0.87, "hydrogen_bonds_accepted": 1, "angle_from_the_leaving_atom": 118}, {"atoms": "Si2–O3", "group": "OH", "length_ang": 1.669, "bond_order": 0.71, "charge": -0.86, "hydrogen_bonds_accepted": 1, "angle_from_the_leaving_atom": 120}, {"atoms": "Si2–F4", "group": "F", "length_ang": 1.713, "bond_order": 0.48, "charge": -0.63, "hydrogen_bonds_accepted": 0, "angle_from_the_leaving_atom": 89}, {"atoms": "Si2–O12", "group": "O(P)", "length_ang": 1.802, "bond_order": 0.49, "charge": -0.99, "hydrogen_bonds_accepted": 0, "angle_from_the_leaving_atom": 91}], "other_changing_bonds": [{"atoms": "N5–H31", "length_ang": 1.352, "bond_order": 0.38}, {"atoms": "O15–H31", "length_ang": 1.186, "bond_order": 0.46}]}, {"from": "intermediate 5", "to": "intermediate 6", "point": "saddle 8", "what": "Between the two ends of its descents, Si2–O14 forms.", "unstable_mode_per_cm": "89i", "that_mode_mostly_changes": ["Si2–O14"], "free_energy_at_25_C_kJ_per_mol": {"ωB97M-V": 27.3, "PBE0-D3(BJ)": 30.8, "r²SCAN-D4": 27.6, "LC-ωPBE-D3(BJ)": 23.0, "ωB97M-V in C-PCM": 24.9}, "energy_without_thermal_terms_by_ωB97M-V_kJ_per_mol": -38.6, "centre": "Si2", "centre's_charge": 1.89, "centre's_neighbours": [{"atoms": "Si2–N5", "group": "NH₂(Si), which leaves", "length_ang": 1.911, "bond_order": 0.49, "charge": -0.93, "hydrogen_bonds_accepted": 0}, {"atoms": "Si2–O1", "group": "OH", "length_ang": 1.673, "bond_order": 0.67, "charge": -0.88, "hydrogen_bonds_accepted": 1, "angle_from_the_leaving_atom": 100}, {"atoms": "Si2–O3", "group": "OH", "length_ang": 1.679, "bond_order": 0.7, "charge": -0.87, "hydrogen_bonds_accepted": 1, "angle_from_the_leaving_atom": 150}, {"atoms": "Si2–F4", "group": "F", "length_ang": 1.681, "bond_order": 0.54, "charge": -0.62, "hydrogen_bonds_accepted": 0, "angle_from_the_leaving_atom": 85}, {"atoms": "Si2–O12", "group": "O(P)", "length_ang": 1.747, "bond_order": 0.53, "charge": -0.98, "hydrogen_bonds_accepted": 0, "angle_from_the_leaving_atom": 85}, {"atoms": "Si2–O14", "group": "OH₂", "length_ang": 2.751, "bond_order": 0.09, "charge": -0.79, "hydrogen_bonds_accepted": 0, "angle_from_the_leaving_atom": 71}], "other_imaginary_modes_counted_as_real_per_cm": ["8i"]}], "net_reaction": {"about": "That bond's reaction with the neutral reagent, between separate molecules in the continuum with no explicit water, each at 1 mol/L but for water, which is pure. Against eight measured equilibria, ωB97M-V's net reactions are 28 kJ/mol (109%) too favourable for the four in which HF replaces a borate's OH, and 6 (47%) off on average for the rest.", "smiles": "O + O[Si](O)(F)N[SiH3] >> N[SiH3] + O[Si](O)(O)F", "free_energy_at_25_C_kJ_per_mol": {"ωB97M-V": -35.7, "PBE0-D3(BJ)": -33.5, "r²SCAN-D4": -38.8, "LC-ωPBE-D3(BJ)": -32.1, "CCSD(T)": -34.9, "ωB97M-V in C-PCM": -40.0}, "energy_without_thermal_terms_by_ωB97M-V_kJ_per_mol": -18.3}, "other_saddles_or_held_points": {"about": "These are the structures' own B3LYP-D4 energies, with no thermal terms, above the reactants' complex. None is on the paths above.", "list": [{"between": ["intermediate 6", "an adduct"], "is_a_saddle": true, "energy_kJ_per_mol": 31.7, "changing_bonds_ang": ["O–H 1.16", "O–H 1.26"]}, {"between": ["the reactants' complex", "intermediate 3"], "is_a_saddle": true, "energy_kJ_per_mol": 42.3, "changing_bonds_ang": ["Si–O 2.17", "O–H 1.56"]}, {"between": ["intermediate 3", "an adduct"], "is_a_saddle": true, "energy_kJ_per_mol": 49.6, "changing_bonds_ang": ["Si–O 2.41"]}]}, "starts_in_the_search": 9460, "series": ["Si–NHSiH₃, with OH or F on the centre, in which what changes is the number of F groups on the centre", "Si(OH)₂F–NHSiH₃ with each etchant"], "structures_ang": {"the separate cluster": ["O 1.959 0.740 -1.423", "Si 1.057 0.473 -0.090", "O 0.198 1.749 0.450", "F 2.207 0.160 1.001", "N -0.049 -0.793 -0.254", "Si -1.603 -1.010 0.503", "H 1.513 0.942 -2.260", "H 0.645 2.540 0.787", "H 0.229 -1.545 -0.888", "H -1.541 -0.565 1.915", "H -2.675 -0.238 -0.178", "H -1.939 -2.452 0.436"], "the reactants' complex": ["O -1.827 1.350 -0.483", "Si -1.440 0.191 -1.566", "O -1.014 -1.225 -0.864", "F -2.837 -0.061 -2.334", "N -0.189 0.636 -2.611", "Si 1.111 -0.296 -3.297", "O -2.969 -0.010 1.881", "O 0.315 1.409 1.120", "P 0.533 0.212 1.994", "O 1.757 0.296 2.947", "O -0.650 -0.062 2.976", "O 0.789 -1.087 1.125", "O -2.932 -2.461 0.535", "O 3.909 1.089 1.829", "O 2.578 2.081 -0.323", "H -1.080 1.546 0.144", "H -1.721 -1.752 -0.399", "H -0.160 1.633 -2.838", "H 2.359 -0.171 -2.496", "H 1.394 0.200 -4.665", "H 0.714 -1.721 -3.337", "H -3.076 -0.901 1.477", "H -2.832 0.583 1.116", "H 1.706 1.861 0.081", "H 0.173 -1.185 0.345", "H -1.590 -0.040 2.553", "H -3.718 -2.757 0.048", "H -2.645 -3.230 1.054", "H 4.481 0.350 1.569", "H 3.546 1.459 0.980", "H 2.669 1.472 -1.073", "H 2.649 0.588 2.512"], "saddle 1": ["O -1.067 0.771 -1.358", "Si -0.201 -0.494 -1.917", "O 0.312 -1.514 -0.699", "F -1.449 -1.410 -2.486", "N 0.699 -0.383 -3.356", "Si 0.321 -1.069 -4.908", "O -2.653 0.398 0.833", "O 1.157 1.482 1.482", "P 0.567 0.458 2.394", "O 0.736 -1.009 1.845", "O 1.284 0.467 3.778", "O -0.947 0.686 2.719", "O -0.247 3.049 -0.253", "O 0.441 -1.151 5.611", "O 1.663 0.734 -1.084", "H -0.680 1.629 -1.029", "H -0.071 -2.406 -0.725", "H 1.541 0.189 -3.333", "H -0.958 -0.554 -5.460", "H 0.220 -2.550 -4.852", "H 1.425 -0.694 -5.824", "H -2.151 0.484 -0.016", "H -3.030 -0.496 0.822", "H 1.555 0.996 -0.137", "H -1.621 0.551 1.952", "H 0.934 -0.176 4.487", "H -1.032 3.474 0.125", "H 0.211 2.620 0.507", "H -0.505 -1.025 5.792", "H 0.518 -2.076 5.326", "H 2.456 0.177 -1.098", "H 0.572 -1.155 0.862"], "intermediate 1": ["O -1.088 0.414 -0.660", "Si -0.092 -0.846 -1.106", "O 0.170 -1.993 0.112", "F -1.403 -1.722 -1.736", "N 0.740 -0.876 -2.607", "Si 0.146 -1.499 -4.109", "O -2.788 -0.003 1.407", "O 1.074 0.786 2.194", "P 0.298 -0.095 3.116", "O 0.325 -1.597 2.670", "O 0.956 -0.054 4.548", "O -1.182 0.336 3.344", "O 1.905 2.438 -1.320", "O -0.071 2.675 0.568", "O 1.446 0.036 -0.347", "H -0.701 1.240 -0.288", "H -0.422 -2.757 0.037", "H 1.687 -0.504 -2.640", "H -1.113 -0.844 -4.545", "H -0.096 -2.965 -4.085", "H 1.191 -1.224 -5.130", "H -2.234 0.091 0.588", "H -3.137 -0.908 1.384", "H 1.692 0.905 -0.795", "H -1.843 0.178 2.558", "H 0.484 -0.534 5.252", "H 1.585 2.558 -2.228", "H 1.191 2.793 -0.743", "H 0.301 2.154 1.317", "H -0.686 3.316 0.956", "H 1.378 0.259 0.624", "H 0.288 -1.756 1.665"], "saddle 2": ["O 0.720 -0.562 -1.841", "Si 1.522 0.727 -1.145", "O 1.470 2.236 -1.830", "F 2.997 0.316 -1.887", "N 2.215 0.467 0.490", "Si 2.138 1.730 1.751", "O -2.175 1.872 -1.596", "O 1.213 -1.617 1.491", "P -0.310 -1.785 1.639", "O -0.830 -2.959 0.749", "O -0.593 -2.391 3.081", "O -1.052 -0.498 1.392", "O -3.228 -0.270 -0.273", "O -0.051 1.205 -0.287", "O -1.543 -2.086 -1.543", "H 1.278 -1.103 -2.419", "H 2.204 2.424 -2.434", "H 3.189 0.165 0.384", "H 3.321 1.524 2.616", "H 2.177 3.079 1.146", "H 0.898 1.555 2.533", "H -2.713 1.141 -1.204", "H -2.119 1.671 -2.544", "H 1.658 -0.643 1.016", "H -1.125 -2.662 -0.199", "H -0.222 -1.873 3.815", "H -2.581 -0.366 0.466", "H -4.107 -0.407 0.110", "H -0.457 0.545 0.363", "H -0.822 1.536 -0.863", "H -0.787 -1.473 -1.709", "H -2.282 -1.498 -1.270"], "intermediate 2": ["O 0.768 -0.615 -1.837", "Si 1.499 0.721 -1.174", "O 1.397 2.240 -1.811", "F 2.990 0.389 -1.909", "N 2.291 0.473 0.481", "Si 2.202 1.802 1.731", "O -2.140 1.923 -1.459", "O 1.137 -1.705 1.619", "P -0.361 -1.831 1.669", "O -0.905 -3.010 0.771", "O -0.827 -2.383 3.101", "O -1.096 -0.540 1.340", "O -3.229 -0.295 -0.322", "O -0.021 1.107 -0.253", "O -1.538 -2.122 -1.588", "H 1.336 -1.135 -2.426", "H 2.109 2.472 -2.426", "H 3.276 0.220 0.328", "H 3.393 1.619 2.584", "H 2.238 3.091 1.018", "H 0.955 1.606 2.487", "H -2.696 1.172 -1.133", "H -2.093 1.812 -2.421", "H 1.859 -0.401 0.925", "H -1.156 -2.717 -0.173", "H -0.419 -1.915 3.849", "H -2.580 -0.414 0.415", "H -4.110 -0.436 0.057", "H -0.441 0.418 0.394", "H -0.801 1.500 -0.783", "H -0.768 -1.524 -1.731", "H -2.270 -1.523 -1.324"], "saddle 3": ["O 0.861 -0.740 -1.849", "Si 1.520 0.644 -1.185", "O 1.443 2.136 -1.910", "F 3.047 0.308 -1.889", "N 2.343 0.467 0.481", "Si 2.179 1.844 1.665", "O -2.091 1.830 -1.652", "O 1.099 -1.671 1.723", "P -0.391 -1.784 1.706", "O -0.940 -2.965 0.838", "O -0.987 -2.193 3.125", "O -1.085 -0.470 1.266", "O -3.240 -0.379 -0.501", "O 0.047 0.993 -0.292", "O -1.424 -2.221 -1.557", "H 1.465 -1.242 -2.417", "H 2.172 2.327 -2.518", "H 3.334 0.236 0.344", "H 3.384 1.779 2.517", "H 2.134 3.100 0.898", "H 0.955 1.612 2.449", "H -2.468 2.667 -1.342", "H -2.673 1.126 -1.280", "H 1.924 -0.387 0.948", "H -1.135 -2.714 -0.146", "H -0.627 -1.683 3.872", "H -2.669 -0.442 0.296", "H -4.146 -0.549 -0.201", "H -0.517 0.214 0.527", "H -0.697 1.396 -0.821", "H -0.645 -1.634 -1.717", "H -2.171 -1.608 -1.382"], "intermediate 3": ["O 2.171 0.626 -2.624", "Si 1.765 0.701 -1.014", "O 2.419 -0.364 0.108", "F 2.927 1.894 -0.672", "N 0.449 -0.676 -1.412", "Si -0.617 -0.439 -2.854", "O -2.929 -0.213 1.374", "O -0.429 -3.471 2.783", "P -0.011 -2.204 2.143", "O 0.045 -1.037 3.196", "O -0.917 -1.701 0.957", "O 1.410 -2.376 1.483", "O 0.026 1.392 2.321", "O -2.276 1.848 -0.233", "O 0.500 1.679 -0.483", "H 2.869 1.236 -2.906", "H 3.188 -0.022 0.589", "H -0.117 -0.875 -0.568", "H -1.893 -1.126 -2.559", "H 0.056 -1.061 -4.009", "H -0.841 1.004 -3.053", "H -2.763 0.549 0.755", "H -3.756 -0.620 1.073", "H 0.978 -1.546 -1.552", "H 0.068 -0.087 2.828", "H -1.756 -1.138 1.175", "H 0.163 1.443 1.351", "H 0.749 1.913 2.705", "H -2.699 1.887 -1.104", "H -1.313 1.770 -0.411", "H 0.760 2.606 -0.355", "H 1.772 -1.593 0.969"], "saddle 4": ["O 1.984 1.261 -2.196", "Si 1.579 0.931 -0.656", "O 1.463 -0.631 -0.212", "F 2.869 1.391 0.214", "N -0.745 0.116 -2.231", "Si -0.158 -0.781 -3.595", "O -2.061 1.064 0.558", "O -0.630 -2.273 3.845", "P -0.363 -1.162 2.909", "O -0.570 0.234 3.589", "O -1.325 -1.221 1.651", "O 1.113 -1.212 2.355", "O 0.529 2.359 2.654", "O -0.384 -2.458 -0.724", "O 0.416 1.912 -0.089", "H 2.893 1.086 -2.482", "H 0.787 -1.274 -0.570", "H -1.147 1.030 -2.441", "H 0.190 0.194 -4.657", "H -1.158 -1.739 -4.143", "H 1.050 -1.566 -3.244", "H -2.765 0.964 -0.104", "H -2.414 1.678 1.223", "H -1.360 -0.379 -1.587", "H -0.109 1.054 3.184", "H -1.603 -0.342 1.245", "H 0.572 2.298 1.672", "H 1.450 2.444 2.947", "H -0.828 -2.262 0.126", "H -0.015 -3.349 -0.620", "H -0.519 1.594 -0.012", "H 1.259 -0.962 1.395"], "the products' complex": ["O 2.515 -0.554 0.638", "Si 2.313 -0.860 -0.944", "O 1.301 0.191 -1.668", "F 3.775 -0.720 -1.595", "N -1.401 -0.839 -1.807", "Si -2.917 0.145 -1.482", "O 0.835 2.498 -0.441", "O -1.987 -0.130 2.692", "P -0.591 0.366 2.078", "O -1.051 0.955 0.665", "O 0.214 -0.900 1.882", "O 0.044 1.442 2.906", "O 1.835 -2.373 -1.286", "O -0.505 -2.713 0.066", "O 2.427 2.166 1.697", "H 1.692 -0.694 1.197", "H 1.199 1.110 -1.296", "H -0.514 -0.292 -1.782", "H -3.839 -0.264 -2.562", "H -3.436 -0.256 -0.167", "H -2.559 1.567 -1.601", "H 0.729 3.379 -0.830", "H 1.492 2.569 0.304", "H -2.607 0.590 2.897", "H -0.406 1.596 0.255", "H -1.428 -1.291 -2.730", "H 0.998 -2.672 -0.848", "H 2.711 1.290 1.369", "H -0.323 -2.121 0.847", "H -0.896 -3.529 0.411", "H 1.632 1.954 2.243", "H -1.251 -1.609 -1.108"], "saddle 5": ["O -0.277 0.063 -2.107", "Si 0.572 1.249 -1.424", "O 0.465 2.835 -1.779", "F 2.011 0.982 -2.151", "N 1.170 0.881 0.247", "Si 1.815 2.239 1.276", "O -2.804 -0.586 -1.912", "O -0.386 -0.530 1.956", "P -1.662 -1.222 1.560", "O -1.346 -2.595 0.826", "O -2.487 -1.709 2.847", "O -2.634 -0.387 0.758", "O 2.893 -1.383 0.066", "O -1.396 1.720 -0.309", "O 0.523 -2.453 -0.995", "H -1.266 -0.105 -2.023", "H -0.358 3.304 -1.580", "H 1.923 0.158 0.151", "H 2.894 2.889 0.509", "H 0.683 3.148 1.531", "H 2.313 1.603 2.510", "H -2.896 -1.496 -2.234", "H -2.860 -0.646 -0.924", "H 0.446 0.371 0.840", "H -0.602 -2.542 0.138", "H -1.965 -2.235 3.477", "H 3.668 -1.394 -0.519", "H 3.216 -1.711 0.921", "H -1.882 0.965 0.129", "H -1.406 2.444 0.337", "H 1.383 -2.185 -0.600", "H 0.253 -1.673 -1.522"], "intermediate 4": ["O 0.249 1.243 -0.521", "Si -1.131 0.923 0.389", "O -2.320 0.008 -0.378", "F -1.873 2.390 -0.076", "N -1.208 1.301 2.064", "Si -0.679 0.392 3.434", "O 0.122 -0.291 -3.785", "O 0.109 -2.774 -0.533", "P 0.720 -1.653 0.338", "O 1.483 -2.420 1.441", "O 1.735 -0.793 -0.488", "O -0.339 -0.713 0.895", "O -0.089 2.399 -2.961", "O -1.477 -1.835 -2.207", "O 3.219 -1.202 2.854", "H 1.302 0.127 -0.636", "H -3.025 0.556 -0.754", "H -1.632 2.202 2.278", "H -1.031 1.202 4.632", "H -1.337 -0.930 3.574", "H 0.789 0.172 3.469", "H 1.038 -0.535 -3.583", "H 0.052 0.654 -3.523", "H -0.568 -2.425 -1.282", "H 2.174 -1.898 2.000", "H 0.126 1.800 -1.326", "H -0.941 2.833 -3.131", "H 0.580 3.010 -3.310", "H -0.917 -1.286 -2.818", "H -1.909 -1.172 -1.612", "H 3.958 -0.876 2.315", "H 2.818 -0.405 3.240"], "intermediate 5": ["O -0.103 0.916 -2.565", "Si 0.542 -0.127 -1.431", "O 2.127 -0.144 -0.945", "F 0.767 -1.358 -2.566", "N 0.328 1.348 -0.143", "Si 1.579 2.649 -0.165", "O -2.599 2.009 -2.041", "O -0.930 -2.955 1.014", "P -1.051 -1.407 0.864", "O -0.590 -1.048 -0.592", "O -2.593 -1.187 0.902", "O -0.278 -0.620 1.872", "O 2.327 -1.406 2.252", "O 1.505 -3.751 1.158", "O -3.333 1.208 0.435", "H -0.136 0.556 -3.465", "H 2.691 -0.795 -1.390", "H -0.609 1.753 -0.261", "H 2.661 2.246 0.752", "H 2.056 2.832 -1.548", "H 0.922 3.885 0.318", "H -3.036 1.522 -0.462", "H -1.708 1.671 -2.289", "H 0.032 -3.313 1.081", "H -2.537 2.973 -2.123", "H 2.510 -1.454 3.202", "H 1.411 -1.043 2.183", "H 0.298 0.910 0.795", "H 1.629 -4.495 1.767", "H 1.929 -2.968 1.601", "H -2.915 1.810 1.071", "H -2.894 -0.216 0.716"], "intermediate 6": ["O 1.909 -1.061 -0.599", "Si 0.204 -0.811 -0.650", "O -0.161 -1.944 0.627", "F -0.074 -1.955 -1.862", "N 0.445 0.512 -2.089", "Si 0.949 2.194 -1.657", "O -2.874 -2.624 -0.095", "O 0.091 -0.516 2.688", "P 0.304 0.874 1.973", "O 1.727 1.402 2.383", "O -0.725 1.885 2.345", "O 0.341 0.565 0.455", "O -2.677 1.647 0.459", "O -1.643 -0.376 -0.831", "O 3.535 -0.061 1.258", "H 2.191 -1.897 -0.995", "H -1.022 -2.392 0.542", "H -0.420 0.545 -2.642", "H 1.218 2.869 -2.950", "H -0.168 2.871 -0.978", "H 2.190 2.141 -0.867", "H 1.140 0.107 -2.727", "H -3.138 -3.277 -0.763", "H 2.964 -0.489 0.557", "H 2.489 0.836 2.003", "H -2.024 1.840 1.179", "H -3.626 -2.560 0.516", "H -2.015 0.419 -0.323", "H -0.048 -1.244 1.969", "H -2.240 -1.150 -0.649", "H 3.835 -0.786 1.827", "H -2.675 2.435 -0.106"], "saddle 6": ["O 0.084 1.355 -0.491", "Si -1.332 1.172 0.339", "O -2.398 0.129 -0.391", "F -2.078 2.594 -0.053", "N -1.292 1.335 2.030", "Si -0.672 0.360 3.324", "O 0.465 -0.427 -3.518", "O 0.184 -2.809 -0.614", "P 0.716 -1.675 0.317", "O 1.634 -2.468 1.292", "O 1.645 -0.709 -0.519", "O -0.375 -0.873 0.956", "O -0.056 2.296 -3.007", "O -1.524 -1.789 -2.205", "O 3.299 -1.167 2.765", "H 0.021 1.789 -1.382", "H -3.200 0.554 -0.734", "H -1.696 2.218 2.345", "H -0.946 1.167 4.547", "H -1.353 -0.941 3.509", "H 0.794 0.148 3.279", "H 1.136 -0.625 -2.844", "H 0.294 0.534 -3.412", "H -0.538 -2.469 -1.277", "H 2.280 -1.923 1.866", "H 1.181 0.186 -0.589", "H -0.917 2.646 -3.290", "H 0.595 2.962 -3.282", "H -0.895 -1.277 -2.774", "H -1.914 -1.112 -1.603", "H 4.014 -0.772 2.239", "H 2.845 -0.412 3.176"], "saddle 7": ["O 0.569 1.038 2.118", "Si 0.830 0.772 0.486", "O 2.351 0.477 -0.134", "F 1.013 2.463 0.286", "N -0.600 0.830 -0.611", "Si -0.828 2.207 -1.717", "O 0.479 -2.240 -2.483", "O -1.536 -1.673 1.845", "P -0.399 -2.093 0.978", "O -0.908 -2.653 -0.391", "O 0.363 -3.271 1.729", "O 0.655 -1.010 0.680", "O -1.794 2.362 2.727", "O 2.932 -1.821 -1.480", "O -2.593 0.597 0.939", "H 0.477 0.242 2.660", "H 2.834 1.273 -0.402", "H -0.699 -0.049 -1.132", "H -1.875 1.774 -2.674", "H 0.405 2.528 -2.466", "H -1.316 3.375 -0.956", "H 0.195 -1.424 -2.923", "H 1.415 -2.070 -2.182", "H -2.364 -0.280 1.369", "H -0.333 -2.475 -1.231", "H 1.114 -3.651 1.239", "H -1.811 3.278 2.409", "H -0.867 2.055 2.593", "H 3.634 -1.631 -2.121", "H 2.792 -0.977 -0.986", "H -1.690 0.746 0.185", "H -2.446 1.300 1.646"], "saddle 8": ["O 1.975 -1.086 -0.694", "Si 0.337 -0.745 -0.668", "O -0.402 -1.642 0.544", "F -0.174 -1.826 -1.849", "N 0.235 0.572 -2.049", "Si 1.007 2.197 -1.781", "O -1.792 -3.908 0.007", "O -0.406 -0.171 2.596", "P 0.320 1.042 1.895", "O 1.766 1.159 2.497", "O -0.403 2.326 2.088", "O 0.478 0.630 0.402", "O -2.625 2.469 0.499", "O -2.266 0.121 -0.884", "O 3.350 -0.692 1.628", "H 2.243 -1.839 -1.240", "H -0.896 -2.464 0.302", "H -0.773 0.695 -2.228", "H 1.136 2.776 -3.139", "H 0.103 3.021 -0.966", "H 2.340 2.001 -1.189", "H 0.595 0.145 -2.912", "H -2.302 -3.856 -0.817", "H 2.910 -0.919 0.770", "H 2.407 0.415 2.216", "H -1.830 2.495 1.086", "H -2.457 -4.070 0.695", "H -2.424 0.948 -0.365", "H -0.520 -0.924 1.920", "H -2.737 -0.575 -0.403", "H 3.312 -1.502 2.159", "H -2.506 3.206 -0.118"]}, "run_times": ["search by a learned potential (OrbMol-v2) plus a model of solvation (32 atoms): 838 s on 32 vCPUs (AMD EPYC).", "convergence of saddles, with the descents to their ends, by B3LYP-D4 in C-PCM water, in PySCF, 11 runs (32 atoms): 581 to 1,195 s each on 16 vCPUs (AMD EPYC, Intel Xeon).", "relaxation of the lowest candidates by B3LYP-D4 in C-PCM water, in PySCF, 10 runs (32 atoms): 356 to 801 s each on 16 vCPUs (AMD EPYC, Intel Xeon).", "vibrations by B3LYP-D4 in C-PCM water, in PySCF, 18 runs (32 atoms): 800 to 1,582 s each on 32 vCPUs (AMD EPYC, Intel Xeon).", "def2-TZVPD single points in PySCF, in four functionals in SMD water, and in ωB97M-V also in C-PCM and a vacuum, 20 runs (32 atoms): 867 to 1,381 s each on 8 vCPUs (AMD EPYC, Intel Xeon).", "search by a learned potential (OrbMol-v2) plus a model of solvation, 3 runs (12 to 20 atoms): 90 to 636 s each on 16 vCPUs (AMD EPYC, Intel Xeon).", "relaxation of the lowest candidates by B3LYP-D4 in C-PCM water, in PySCF, 4 runs (3 to 12 atoms): 17 to 185 s each on 4 vCPUs (AMD EPYC).", "vibrations by B3LYP-D4 in C-PCM water, in PySCF, 4 runs (3 to 12 atoms): 7 to 370 s each on 4 vCPUs (AMD EPYC).", "relaxation of the lowest candidates by B3LYP-D4 in C-PCM water, in PySCF, 2 runs (20 atoms): 146 to 182 s each on 8 vCPUs (AMD EPYC).", "vibrations by B3LYP-D4 in C-PCM water, in PySCF, 2 runs (20 atoms): 343 to 352 s each on 16 vCPUs (AMD EPYC, Intel Xeon).", "def2-TZVPD single points in PySCF, in four functionals in SMD water, and in ωB97M-V also in C-PCM and a vacuum, 6 runs (3 to 20 atoms): 18 to 464 s each on 4 vCPUs (AMD EPYC, Intel Xeon).", "search by a learned potential (OrbMol-v2) plus a model of solvation, 3 runs (3 to 8 atoms): 10 to 142 s each on 4 vCPUs (AMD EPYC)."]}